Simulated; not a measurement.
{"formula": "CsPb2Br5", "space_group": "I4/mcm", "property": "relaxed structure and ground state", "method": {"name": "vdW-DF2", "program": "VASP 6.6.1", "in_general": "The crystal is relaxed with density functional theory in VASP, a plane-wave PAW code, using vdW-DF2, a nonlocal van der Waals functional, with spin. DFT starts from a learned potential's guess (PET-MAD or PET-OMat) where that lies near the starting structure, and from the starting structure too where the guess goes far. A few collinear magnetic orders are tried wherever a moment survives, and the relaxation keeps the starting symmetry unless such an order lowers it. All this is at 0 K, for perfectly ordered crystals, without zero-point energy, spin–orbit coupling or a Hubbard U. VASP gives the energies, forces and stresses, and our own optimiser moves the atoms and the cell, with the stress corrected for the finite cutoff.", "caveats": ["Spin–orbit coupling, which is left out, may narrow this gap. In our tests on 186 insulators with lead, pooled over methods from PBE and r²SCAN to hybrids and G₀W₀, it took 0.3 eV off the gap in the median, and up to 1.4."]}, "values": {"volume_Å3_per_atom": 37.65, "density_g_per_cm3": 5.22, "formation_energy_eV_per_atom": -1.271, "band_gap_eV": 2.87, "least_direct_gap_eV": 2.96, "magnetic_order": "none"}, "structure": {"cell": {"a": 8.835, "c": 15.433}, "sites": [["Cs", "4a", 0, 0, 0.25], ["Pb", "8h", 0.1699, 0.6699, 0], ["Br", "4c", 0, 0, 0], ["Br", "16l", 0.1524, 0.6524, 0.3681]], "relaxed_in": "vdW-DF2", "starting_structure": "a calculated one from the Materials Project", "before_relaxation": {"space_group": "I4/mcm", "cell": {"a": 8.537, "c": 15.586}, "sites": [["Cs", "4a", 0, 0, 0.25], ["Pb", "8h", 0.1674, 0.6674, 0], ["Br", "4c", 0, 0, 0], ["Br", "16l", 0.1538, 0.6538, 0.3736]]}}, "notes_on_the_results": {"notes": ["Relaxed CsPb₂Br₅: space group I4/mcm, 16 atoms in the primitive cell, 37.65 Å³ per atom, 5.22 g/cm³", "Neighbours: Cs has 10 Br (8 at 3.82 and 2 at 3.86 Å). Pb has 8 Br (2 at 3.01, 2 at 3.28 and 4 at 3.50 Å). Br1 has 4 Pb at 3.28 Å and 2 Cs at 3.86 Å. Br2 has 3 Pb (1 at 3.01 and 2 at 3.50 Å) and 2 Cs at 3.82 Å.", "Formation energy: −1.271 eV per atom, from bcc Cs (space group Im-3m), fcc Pb (space group Fm-3m) and solid Br₂ (space group Cmce).", "Magnetism: no moments survive from a start with parallel spins.", "Band gap (vdW-DF2): 2.87 eV, indirect, from a point near k = (0.5, 0, 0) to the zone-boundary point k = (0, 0, 1). The least direct gap is 2.96 eV, at the zone-boundary point k = (0, 0, 1). Spin–orbit coupling, which is left out, may narrow this gap. In our tests on 186 insulators with lead, pooled over methods from PBE and r²SCAN to hybrids and G₀W₀, it took 0.3 eV off the gap in the median, and up to 1.4. Here k is in the reciprocal axes of the conventional cell."]}, "run_times": {"this_calculation": ["The learned potential PET-MAD, first guess at the structure, which DFT may not use (16 atoms): 8 s on 4 vCPUs (AMD EPYC).", "VASP, vdW-DF2 single point (16 atoms, 16 k-points, spin-polarised, light settings): 61 s on 32 vCPUs (AMD EPYC).", "The learned potential PET-OMat, finite-difference Hessian to precondition DFT's relaxation, 2 runs (16 atoms): 10 s each on 4 vCPUs (Intel Xeon).", "VASP, vdW-DF2 relaxation, 2 runs (16 atoms): 3.3 min (32 k-points, 3 steps) and 5.3 min (16 k-points, 5 steps) on 32 vCPUs.", "VASP, vdW-DF2 single point with band energies (16 atoms, 16 k-points, bands at 85 k-points): 4.0 min on 32 vCPUs (Intel Xeon).", "Together these used 7.4 vCPU-hours."]}}